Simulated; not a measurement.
{"subject": "Diffusion of Cu in place of Ti, with one Ti vacancy, along the Σ5 (001) twist boundary of TiN (rock salt)", "series": ["Vacancies, alone or with a guest, diffusing along the Σ5 (001) twist boundary of TiN (rock salt), in which the moving element changes", "Diffusion of Cu in place of Ti, with one Ti vacancy, along grain boundaries of TiN (rock salt), in which the boundary changes"], "method": "Plane-wave PAW r²SCAN, at a cutoff of 510 eV, with no spin–orbit coupling, zero-point energy, tunnelling or entropy. The periodic cell has 232 sites and one defect, 9.5 Å from its images. Its size is fixed, as are the atoms at its second boundary, 13.0 Å away. The perfect crystal's cell has 128 sites, and meshes that are about as dense. The perfect crystal's lowest form was also relaxed in r²SCAN in a cell of 432 sites. That changes its lowest energy by -0.10 eV in r²SCAN, and the segregation energies count from there. PBEsol and RPBE take r²SCAN's change. The perfect crystal's barriers are still the smaller cell's. A learned potential proposed the defect's forms and the hops between them, some of several atoms at once, within about 4.5 Å of the boundary. An optimiser of ours then relaxed on r²SCAN's forces the forms that might be lowest, and the forms and saddles of the lowest routes, aiming at 0.03 eV/Å, on 4 k-points and with a Gaussian smearing of 0.25 eV. Those runs had no spin. Hops in which atoms pass from site to site in a ring round the cell were left out. Each relaxed hop was traced from end to end, in steps that move no atom by more than about 1 Å, so a short one may have no points but its ends and its top. No frequencies were calculated. Each energy is a single point on 26 k-points, with a search for lower electronic states, extrapolated from a smearing of 0.15 eV. There the program solves a few k-points and interpolates to the rest, and the search's trials take a coarser mesh. The other methods are such single points on r²SCAN's deciding structures, on 26 k-points, scaled to their own volume of TiN: PBEsol (480 eV, lengths × 0.9931) and RPBE (480 eV, lengths × 1.01). Lengths, charges and moments are r²SCAN's. A route is a chain of hops that carries Cu on without end, at least partly along the named direction, and its migration barrier is its highest point over that defect's lowest form. A guest and its vacancy or extra atom travel together, within about half the cell's width, so routes on which they part are left out. Of the host's atoms only Ti was sent from site to site, so forms and routes with antisites weren't sought, though any that turned up count. They could raise or lower the barrier. Each migration barrier counts from the lowest state in its own cell, so where the boundary binds the mover it can have a higher one than the crystal and still carry more.", "known_errors": "In random cases without a gap, a second search, twice as hard and on another potential, changed the easiest direction's value by 0.03 eV on average (2% of the mean value), and by over 0.1 eV in 4 of 32, and the other direction's by 0.02 eV on average (1% of the mean value), and by over 0.1 eV in 3 of 32. In tests, mostly of metals' grain boundaries, a new search in a cell of about twice the area changed the easiest direction's value by 0.15 eV on average (8% of the mean value), and by over 0.1 eV in 7 of 12, and the other direction's by 0.13 eV on average (6% of the mean value), and by over 0.1 eV in 3 of 11. One ordered boundary or interface at 0 K isn't a real one, which is more disordered and has many routes. ", "lab_check": "Too few measurements could be compared to pass or fail our migration barriers in conducting compounds. The mean error of r²SCAN was 1.56 eV for 3 loosely measured activation energies of guests in films of TiN (205% of their size, with all of ours too high). Such measurements disagree widely, and a film may have open gaps between its grains.", "clean_boundary": {"method": "r²SCAN", "crystal": "rock salt", "sigma": 5, "disorientation_deg": 36.87, "energy_J_m2": 2.335, "excess_volume_A": 0.51, "roomiest_hole_radius_A": 2.26, "roomiest_hole_radius_in_the_bulk_A": 1.83, "repeat_in_coincidence_cells": 1, "found_by": "A search of 3,110 trials on interatomic potentials, ranked by the learned PET-MAD, varied the grains' slide, the boundary's number of atoms and its repeat, at the crystal's composition. r²SCAN relaxed the lowest candidates, and this is the lowest of those that ended soundly, or the simplest that ties with it.", "parted_faces": "That work of separation is to the faces that its cut leaves. "}, "in_the_perfect_crystal": [{"defect": "Cu in place of Ti, with one Ti vacancy", "searched": {"PET-MAD": {"starts": 20, "forms": 4, "paths": 11}, "r²SCAN": {"forms": 4, "paths": 2}}, "forms": [{"form": "A", "Cu": {"neighbours_A": {"N": [2.11, 2.13, 2.17, 2.18, 2.25, 2.27]}, "next_atom_beyond_those_A": 2.9, "Voronoi_volume_A3": 10.3, "from_the_nearest_Ti_site_A": 0.1, "Bader_charge_e": 0.77}, "emptiest_Ti_site_before_it_was_emptied": {"neighbours_A": {"N": [2.12, 2.12, 2.12, 2.12, 2.12, 2.12]}, "next_atom_beyond_those_A": 2.99, "Voronoi_volume_A3": 9.5}, "nearest_atom_to_that_site_now_A": 2.18, "Cu_to_that_A": 5.88, "over_the_lowest_form_eV": {"r²SCAN": 0.0}}, {"form": "B", "Cu": {"neighbours_A": {"N": [2.11, 2.14, 2.18, 2.19, 2.23, 2.26]}, "next_atom_beyond_those_A": 2.91, "Voronoi_volume_A3": 10.3, "from_the_nearest_Ti_site_A": 0.09, "Bader_charge_e": 0.77}, "emptiest_Ti_site_before_it_was_emptied": {"neighbours_A": {"N": [2.12, 2.12, 2.12, 2.12, 2.12, 2.12]}, "next_atom_beyond_those_A": 2.99, "Voronoi_volume_A3": 9.5}, "nearest_atom_to_that_site_now_A": 2.18, "Cu_to_that_A": 5.11, "over_the_lowest_form_eV": {"r²SCAN": 0.0}}, {"form": "C", "Cu": {"neighbours_A": {"N": [1.91, 1.91, 2.23, 2.23]}, "next_atom_beyond_those_A": 2.64, "Voronoi_volume_A3": 10.6, "from_the_nearest_Ti_site_A": 0.59, "Bader_charge_e": 0.75}, "emptiest_Ti_site_before_it_was_emptied": {"neighbours_A": {"N": [2.12, 2.12, 2.12, 2.12, 2.12, 2.12]}, "next_atom_beyond_those_A": 2.99, "Voronoi_volume_A3": 9.5}, "nearest_atom_to_that_site_now_A": 2.17, "Cu_to_that_A": 2.4, "over_the_lowest_form_eV": {"r²SCAN": 0.03}}], "main_hops": [{"hop": 1, "between_forms": ["C", "C"], "atoms_that_move_A": [["Cu", 1.81]], "Cu_at_the_top": {"neighbours_A": {"N": [1.77, 1.77]}, "next_atom_beyond_those_A": 2.58, "Voronoi_volume_A3": 11.4, "Bader_charge_e": 0.62}, "top_over_its_two_ends_eV": {"r²SCAN": [0.23, 0.23]}, "top_over_the_lowest_form_eV": {"r²SCAN": 0.25}}, {"hop": 2, "between_forms": ["C", "C"], "atoms_that_move_A": [["Ti", 2.86]], "Ti_at_the_top": {"neighbours_A": {"N": [1.84, 1.9, 1.97, 2.19]}, "next_atom_beyond_those_A": 2.47, "Voronoi_volume_A3": 10.7, "Bader_charge_e": 1.91}, "top_over_its_two_ends_eV": {"r²SCAN": [2.88, 2.88]}, "top_over_the_lowest_form_eV": {"r²SCAN": 2.91}}], "lowest_route_in_any_direction": {"hops_in_a_repeat": 4, "repeat_A": 3.0, "highest_hop": 2, "migration_barrier_eV": {"r²SCAN": 2.91, "PBEsol": 3.0, "RPBE": 2.62}}}], "at_the_boundary": [{"defect": "Cu in place of Ti, with one Ti vacancy", "searched": {"PET-MAD": {"starts": 214, "forms": 214, "paths": 1518}, "r²SCAN": {"forms": 25, "paths": 22, "further_tops_looked_at": 7}}, "forms": [{"form": "A", "Cu": {"height_A": 0.1, "neighbours_A": {"N": [1.87, 1.9, 2.05]}, "next_atom_beyond_those_A": 2.63, "Voronoi_volume_A3": 12.1, "from_the_nearest_Ti_site_A": 0.78, "Bader_charge_e": 0.61}, "emptiest_Ti_site_before_it_was_emptied": {"height_A": 2.17, "neighbours_A": {"N": [1.98, 2.14, 2.14, 2.14, 2.14]}, "next_atom_beyond_those_A": 2.92, "Voronoi_volume_A3": 11.8}, "nearest_atom_to_that_site_now_A": 2.04, "Cu_to_that_A": 5.36, "over_the_lowest_form_eV": {"r²SCAN": 0.0}}, {"form": "B", "Cu": {"height_A": 0.32, "neighbours_A": {"N": [1.88, 1.9, 2.06]}, "next_atom_beyond_those_A": 2.63, "Voronoi_volume_A3": 12.1, "from_the_nearest_Ti_site_A": 0.52, "Bader_charge_e": 0.61}, "emptiest_Ti_site_before_it_was_emptied": {"height_A": 2.17, "neighbours_A": {"N": [1.98, 2.14, 2.14, 2.14, 2.14]}, "next_atom_beyond_those_A": 2.92, "Voronoi_volume_A3": 11.8}, "nearest_atom_to_that_site_now_A": 2.04, "Cu_to_that_A": 5.0, "over_the_lowest_form_eV": {"r²SCAN": 0.01}}, {"form": "C", "Cu": {"height_A": 0.34, "neighbours_A": {"N": [1.88, 1.9, 2.05]}, "next_atom_beyond_those_A": 2.61, "Voronoi_volume_A3": 12.1, "from_the_nearest_Ti_site_A": 0.53, "Bader_charge_e": 0.61}, "emptiest_Ti_site_before_it_was_emptied": {"height_A": 2.38, "neighbours_A": {"N": [2.01, 2.11, 2.11, 2.11, 2.11]}, "next_atom_beyond_those_A": 2.92, "Voronoi_volume_A3": 11.8}, "nearest_atom_to_that_site_now_A": 2.07, "Cu_to_that_A": 5.33, "over_the_lowest_form_eV": {"r²SCAN": 0.02}}, {"form": "D", "Cu": {"height_A": 0.38, "neighbours_A": {"N": [1.86, 1.9, 2.03]}, "next_atom_beyond_those_A": 2.57, "Voronoi_volume_A3": 11.9, "from_the_nearest_Ti_site_A": 0.51, "Bader_charge_e": 0.6}, "emptiest_Ti_site_before_it_was_emptied": {"height_A": 0.18, "neighbours_A": {"N": [1.93, 1.97, 2.04, 2.12, 2.28]}, "next_atom_beyond_those_A": 2.76, "Voronoi_volume_A3": 10.9}, "nearest_atom_to_that_site_now_A": 1.95, "Cu_to_that_A": 3.22, "over_the_lowest_form_eV": {"r²SCAN": 0.69}}, {"form": "E", "Cu": {"height_A": 0.16, "neighbours_A": {"N": [1.85, 1.93, 2.0]}, "next_atom_beyond_those_A": 2.69, "Voronoi_volume_A3": 12.3, "from_the_nearest_Ti_site_A": 0.8, "Bader_charge_e": 0.65}, "emptiest_Ti_site_before_it_was_emptied": {"height_A": 2.06, "neighbours_A": {"N": [2.05, 2.1, 2.1, 2.14, 2.16, 2.28]}, "next_atom_beyond_those_A": 2.79, "Voronoi_volume_A3": 9.7}, "nearest_atom_to_that_site_now_A": 2.13, "Cu_to_that_A": 2.74, "over_the_lowest_form_eV": {"r²SCAN": 1.21}}], "main_hops": [{"hop": 1, "between_forms": ["one that isn't listed", "one that isn't listed"], "atoms_that_move_A": [["Ti", 2.53], ["Cu", 1.45]], "Cu_at_the_top": {"height_A": 0.38, "neighbours_A": {"N": [1.86]}, "next_atom_beyond_those_A": 2.48, "Voronoi_volume_A3": 13.6, "Bader_charge_e": -0.41}, "top_over_the_lowest_form_eV": {"r²SCAN": 2.15}}, {"hop": 2, "between_forms": ["E", "D"], "atoms_that_move_A": [["Ti", 2.26], ["Cu", 1.28]], "Cu_at_the_top": {"height_A": 0.14, "neighbours_A": {"N": [1.86, 1.91, 2.01]}, "next_atom_beyond_those_A": 2.66, "Voronoi_volume_A3": 12.1, "Bader_charge_e": 0.6}, "top_over_its_two_ends_eV": {"r²SCAN": [1.06, 1.59]}, "top_over_the_lowest_form_eV": {"r²SCAN": 2.28}}], "lowest_route_along_[310]": {"hops_in_a_repeat": 19, "repeat_A": {"[310]": 6.69, "[-130]": 0.0}, "highest_hop": 2, "migration_barrier_eV": {"r²SCAN": 2.28, "PBEsol": 2.21, "RPBE": 2.12}}, "lowest_route_along_[-130]": {"hops_in_a_repeat": 19, "repeat_A": {"[310]": 0.0, "[-130]": 6.69}, "highest_hop": 2, "migration_barrier_eV": {"r²SCAN": 2.28, "PBEsol": 2.21, "RPBE": 2.12}}}], "result": {"in the perfect crystal": {"migration_barrier_eV": {"r²SCAN": 2.91, "PBEsol": 3.0, "RPBE": 2.62}}, "along [310]": {"migration_barrier_eV": {"r²SCAN": 2.28, "PBEsol": 2.21, "RPBE": 2.12}}, "along [-130]": {"migration_barrier_eV": {"r²SCAN": 2.28, "PBEsol": 2.21, "RPBE": 2.12}}, "segregation_energy_eV_negative_if_bound": {"r²SCAN": -2.09, "PBEsol": -2.18, "RPBE": -2.06}, "easiest_top_over_the_lowest_state_in_the_perfect_crystal_eV": {"r²SCAN": 0.19, "PBEsol": 0.03, "RPBE": 0.07}, "easiest_direction_less_the_perfect_crystal_eV": {"r²SCAN": -0.63, "PBEsol": -0.78, "RPBE": -0.49}, "agreement": "The methods agree on the sign. In r²SCAN, PBEsol and RPBE the migration barrier is lower along the boundary. They span 0.29 eV, or 37% of the largest.", "with_the_segregation_energy_counted": {"about": "That difference plus the segregation energy is the change in the activation energy of the flux that this defect carries, while it's dilute and in equilibrium with the perfect crystal. A strongly bound one soon fills its sites, and then gains less. Another defect may carry more.", "easiest_direction_less_the_perfect_crystal_eV": {"r²SCAN": -2.72, "PBEsol": -2.96, "RPBE": -2.55}, "agreement": "The methods agree on the sign. In r²SCAN, PBEsol and RPBE that flux has a lower activation energy along the boundary. They span 0.41 eV, or 14% of the largest."}, "log10_rates": {"about": "The common logarithm of (kT/h) exp(−E/kT), per second, with that migration barrier as E. The prefactor is assumed, and entropies and correlation are left out, so it may be off by a few powers of ten. It's for a defect that is already there.", "at_100_C": {"easiest direction": {"r²SCAN": -17.9, "PBEsol": -17.0, "RPBE": -15.7, "spread": 2.2}, "perfect crystal": {"r²SCAN": -26.4, "PBEsol": -27.6, "RPBE": -22.5, "spread": 5.1}}, "at_400_C": {"easiest direction": {"r²SCAN": -3.9, "PBEsol": -3.4, "RPBE": -2.7, "spread": 1.2}, "perfect crystal": {"r²SCAN": -8.6, "PBEsol": -9.3, "RPBE": -6.5, "spread": 2.8}}}}, "structures": {"of": "Cu in place of Ti, with one Ti vacancy, at the boundary, relaxed in r²SCAN", "cell_A": [[6.6917, 6.6917, 0.0], [-6.6917, 6.6917, 0.0], [0.0, 0.0, 25.5647]], "boundary_at_z_A": 12.78, "symbols": "N N N N N N N N Ti Ti Ti Ti Ti Ti Ti Ti N N N N N N N N N N N N N N N N N N N N N N N N N N N N N N N N N N N N N N N N N N N N N N N N N N N N N N N N N N N N N N N N N N N N N N N N N N N N N N N N N N N N N N N N N N N N N N N N N N N N N N N N N N N N Ti Ti Ti Ti Ti Ti Ti Ti Ti Ti Ti Ti Ti Ti Ti Ti Ti Ti Ti Ti Ti Ti Ti Ti Ti Ti Ti Ti Ti Ti Ti Ti Ti Ti Ti Ti Ti Ti Ti Ti Ti Ti Ti Ti Ti Ti Ti Ti Ti Ti Ti Ti Ti Ti Ti Ti Ti Ti Ti Ti Ti Ti Ti Ti Ti Ti Ti Ti Ti Ti Ti Ti Ti Ti Ti Ti Ti Ti Ti Ti Ti Ti Ti Ti Ti Ti Ti Ti Ti Ti Ti Ti Ti Ti Ti Ti Ti Ti Ti Ti Ti Ti Ti Ti Ti Ti Cu", "lowest_form_A": [[5.81, 4.45, 25.47], [4.45, 0.88, 25.47], [2.24, 5.81, 25.47], [0.88, 2.24, 25.47], [5.81, 11.14, 25.47], [4.45, 7.57, 25.47], [2.24, 12.5, 25.47], [0.88, 8.94, 25.47], [2.42, 1.08, 25.5], [5.61, 2.42, 25.5], [1.08, 4.27, 25.5], [4.27, 5.61, 25.5], [2.42, 7.77, 25.5], [5.61, 9.11, 25.5], [1.08, 10.96, 25.5], [4.27, 12.3, 25.5], [5.34, 2.67, 2.03], [4.02, 5.34, 2.03], [1.34, 4.02, 2.03], [2.67, 1.34, 2.03], [-0.0, -0.0, 2.1], [3.34, 3.34, 4.15], [0.66, 2.0, 4.16], [4.67, 0.66, 4.16], [6.01, 4.67, 4.16], [2.0, 6.01, 4.16], [-0.01, -0.01, 6.28], [1.32, 4.01, 6.27], [5.34, 2.66, 6.27], [2.66, 1.33, 6.28], [4.01, 5.34, 6.25], [6.0, 4.66, 8.41], [2.0, 6.0, 8.39], [0.66, 2.0, 8.4], [4.66, 0.66, 8.4], [3.33, 3.33, 8.39], [-0.02, -0.02, 10.48], [1.32, 4.01, 10.52], [2.65, 1.32, 10.53], [5.34, 2.65, 10.52], [3.98, 5.32, 10.41], [0.99, 2.32, 12.66], [2.29, 5.74, 12.62], [4.39, 0.94, 12.66], [5.74, 4.34, 12.64], [2.06, 0.68, 14.81], [0.77, 4.6, 14.79], [4.69, 6.08, 14.92], [5.95, 2.15, 14.8], [3.37, 3.39, 14.81], [0.02, 0.02, 16.95], [5.36, 4.03, 16.93], [2.69, 5.38, 16.9], [1.37, 2.7, 16.93], [4.04, 1.34, 16.92], [3.36, 3.36, 19.04], [2.03, 0.68, 19.05], [4.69, 6.04, 19.07], [6.03, 2.02, 19.03], [0.68, 4.7, 19.03], [1.35, 2.68, 21.16], [4.03, 1.35, 21.16], [5.36, 4.03, 21.16], [2.68, 5.37, 21.16], [0.01, 0.01, 21.17], [3.35, 3.36, 23.24], [4.68, 6.0, 23.29], [6.0, 2.03, 23.3], [2.03, 0.7, 23.29], [0.7, 4.68, 23.29], [5.34, 9.36, 2.03], [4.02, 12.04, 2.03], [1.34, 10.71, 2.03], [2.67, 8.03, 2.03], [-0.0, 6.69, 2.1], [3.34, 10.03, 4.16], [0.67, 8.7, 4.16], [4.67, 7.36, 4.16], [6.01, 11.36, 4.16], [2.0, 12.7, 4.16], [-0.01, 6.68, 6.28], [1.33, 10.7, 6.28], [5.34, 9.35, 6.28], [2.66, 8.02, 6.28], [4.01, 12.03, 6.28], [6.0, 11.36, 8.41], [2.0, 12.69, 8.4], [0.66, 8.69, 8.41], [4.66, 7.35, 8.42], [3.33, 10.02, 8.41], [-0.01, 6.68, 10.48], [1.31, 10.7, 10.54], [2.65, 8.0, 10.54], [5.34, 9.34, 10.54], [4.01, 12.03, 10.54], [0.95, 8.96, 12.67], [2.28, 12.43, 12.66], [4.32, 7.8, 12.71], [5.76, 11.1, 12.66], [2.16, 7.44, 14.79], [0.67, 11.36, 14.81], [4.58, 12.65, 14.8], [6.05, 8.76, 14.82], [3.35, 10.05, 14.84], [0.02, 6.71, 17.0], [5.38, 10.74, 16.92], [2.69, 12.05, 16.93], [1.34, 9.37, 16.92], [4.03, 8.06, 16.95], [3.36, 10.05, 19.04], [2.02, 7.38, 19.04], [4.7, 12.73, 19.03], [6.04, 8.72, 19.05], [0.68, 11.38, 19.05], [1.34, 9.37, 21.16], [4.03, 8.04, 21.17], [5.37, 10.72, 21.16], [2.68, 12.06, 21.16], [0.01, 6.7, 21.19], [3.35, 10.05, 23.24], [4.68, 12.69, 23.29], [6.0, 8.72, 23.29], [2.03, 7.4, 23.3], [0.7, 11.37, 23.29], [6.01, 4.7, 2.03], [1.98, 6.01, 2.03], [4.7, 0.67, 2.03], [0.67, 1.98, 2.03], [3.34, 3.34, 2.14], [1.32, 4.02, 4.13], [5.36, 2.65, 4.13], [4.03, 5.36, 4.14], [2.65, 1.32, 4.13], [-0.01, -0.01, 4.2], [4.67, 0.65, 6.28], [2.0, 6.02, 6.28], [3.33, 3.33, 6.27], [6.02, 4.67, 6.28], [0.65, 2.0, 6.28], [-0.02, -0.02, 8.38], [5.36, 2.64, 8.41], [1.3, 4.02, 8.4], [2.64, 1.3, 8.42], [4.02, 5.36, 8.35], [3.34, 3.36, 10.36], [0.68, 1.99, 10.52], [4.67, 0.69, 10.53], [2.01, 5.96, 10.52], [5.92, 4.69, 10.55], [1.02, 4.33, 12.69], [5.69, 2.37, 12.72], [2.38, 1.01, 12.64], [5.34, 4.17, 14.84], [4.13, 1.27, 14.81], [2.62, 5.43, 14.76], [1.37, 2.59, 14.83], [0.02, 0.03, 14.98], [3.36, 3.37, 16.89], [2.07, 0.69, 16.92], [6.03, 1.97, 16.86], [0.7, 4.76, 16.86], [4.66, 6.04, 16.98], [1.36, 2.69, 19.03], [5.36, 4.03, 19.03], [0.02, 0.02, 19.06], [2.67, 5.38, 19.03], [4.04, 1.34, 19.03], [4.67, 6.01, 21.16], [0.71, 4.67, 21.18], [6.0, 2.04, 21.18], [2.04, 0.71, 21.17], [3.36, 3.36, 21.18], [0.01, 0.01, 23.15], [1.32, 2.63, 23.26], [2.63, 5.38, 23.28], [4.07, 1.32, 23.27], [5.38, 4.08, 23.28], [6.01, 11.39, 2.03], [1.98, 12.7, 2.03], [4.7, 7.36, 2.02], [0.67, 8.67, 2.03], [3.34, 10.03, 2.14], [1.32, 10.72, 4.13], [5.36, 9.34, 4.14], [4.03, 12.05, 4.14], [2.65, 8.01, 4.13], [-0.01, 6.68, 4.2], [4.67, 7.35, 6.28], [2.0, 12.71, 6.28], [3.33, 10.03, 6.29], [6.01, 11.36, 6.28], [0.65, 8.69, 6.28], [-0.02, 6.68, 8.37], [5.36, 9.34, 8.42], [1.31, 10.71, 8.43], [2.64, 8.0, 8.41], [4.02, 12.05, 8.43], [3.35, 10.0, 10.4], [0.69, 8.67, 10.53], [4.66, 7.32, 10.54], [1.98, 12.66, 10.52], [5.99, 11.39, 10.52], [4.3, 12.36, 12.7], [1.02, 10.98, 12.65], [5.69, 9.1, 12.66], [2.41, 7.62, 12.72], [5.47, 10.84, 14.82], [4.14, 8.1, 14.89], [2.58, 12.05, 14.85], [1.26, 9.26, 14.8], [3.35, 10.06, 16.9], [1.97, 7.38, 16.85], [6.04, 8.76, 16.93], [0.68, 11.35, 16.92], [4.75, 12.72, 16.86], [1.34, 9.37, 19.04], [5.38, 10.74, 19.04], [0.01, 6.71, 19.12], [2.68, 12.06, 19.03], [4.03, 8.05, 19.03], [4.67, 12.7, 21.18], [0.7, 11.36, 21.18], [6.01, 8.74, 21.17], [2.04, 7.4, 21.18], [3.36, 10.05, 21.18], [0.01, 6.7, 23.15], [1.32, 9.33, 23.26], [2.63, 12.08, 23.27], [4.08, 8.01, 23.28], [5.38, 10.76, 23.27], [4.89, 6.0, 12.88]], "top_of_the_easiest_route_A": [[5.81, 4.45, 25.47], [4.45, 0.88, 25.47], [2.24, 5.81, 25.47], [0.88, 2.24, 25.47], [5.81, 11.14, 25.47], [4.45, 7.57, 25.47], [2.24, 12.5, 25.47], [0.88, 8.94, 25.47], [2.42, 1.08, 25.5], [5.61, 2.42, 25.5], [1.08, 4.27, 25.5], [4.27, 5.61, 25.5], [2.42, 7.77, 25.5], [5.61, 9.11, 25.5], [1.08, 10.96, 25.5], [4.27, 12.3, 25.5], [5.34, 2.68, 2.03], [4.01, 5.36, 2.03], [1.33, 4.03, 2.03], [2.66, 1.35, 2.03], [-0.01, 0.01, 2.09], [3.33, 3.36, 4.14], [0.66, 2.03, 4.16], [4.67, 0.69, 4.15], [6.01, 4.7, 4.14], [2.0, 6.04, 4.15], [-0.02, 0.02, 6.27], [1.32, 4.04, 6.26], [5.34, 2.7, 6.24], [2.66, 1.36, 6.27], [4.0, 5.38, 6.23], [5.99, 4.71, 8.36], [1.98, 6.05, 8.38], [0.65, 2.04, 8.4], [4.66, 0.71, 8.41], [3.32, 3.37, 8.37], [-0.02, 0.03, 10.46], [1.3, 4.05, 10.5], [2.66, 1.37, 10.52], [5.32, 2.73, 10.4], [3.96, 5.38, 10.37], [1.03, 2.36, 12.66], [2.26, 5.75, 12.59], [4.35, 1.23, 12.76], [5.74, 4.46, 12.44], [2.01, 0.64, 14.8], [0.75, 4.64, 14.8], [4.7, 6.04, 14.93], [6.06, 1.89, 14.93], [3.42, 3.29, 14.75], [0.02, -0.04, 16.94], [5.38, 3.98, 17.02], [2.72, 5.32, 16.9], [1.38, 2.63, 16.92], [4.04, 1.28, 16.96], [3.37, 3.31, 19.05], [2.03, 0.64, 19.05], [4.7, 5.99, 19.07], [6.04, 1.98, 19.07], [0.7, 4.65, 19.05], [1.35, 2.65, 21.17], [4.03, 1.31, 21.17], [5.37, 4.0, 21.2], [2.69, 5.33, 21.17], [0.02, -0.02, 21.18], [3.36, 3.32, 23.25], [4.68, 5.98, 23.3], [6.01, 2.0, 23.3], [2.03, 0.68, 23.29], [0.71, 4.65, 23.29], [5.34, 9.37, 2.03], [4.01, 12.05, 2.03], [1.34, 10.72, 2.03], [2.66, 8.04, 2.03], [-0.01, 6.7, 2.1], [3.33, 10.05, 4.15], [0.66, 8.72, 4.16], [4.67, 7.38, 4.15], [6.0, 11.39, 4.16], [2.0, 12.72, 4.16], [-0.02, 6.72, 6.28], [1.32, 10.73, 6.27], [5.34, 9.39, 6.28], [2.66, 8.05, 6.27], [4.0, 12.07, 6.28], [5.99, 11.4, 8.4], [2.0, 12.74, 8.39], [0.65, 8.74, 8.42], [4.66, 7.4, 8.41], [3.32, 10.06, 8.41], [-0.04, 6.76, 10.51], [1.29, 10.76, 10.52], [2.62, 8.04, 10.54], [5.33, 9.37, 10.53], [4.02, 12.1, 10.52], [1.1, 9.11, 12.73], [2.41, 12.37, 12.66], [4.29, 7.84, 12.71], [5.7, 11.08, 12.66], [2.06, 7.34, 14.81], [0.68, 11.31, 14.77], [4.73, 12.66, 14.82], [6.04, 8.67, 14.81], [3.36, 10.02, 14.86], [0.04, 6.65, 16.94], [5.39, 10.67, 16.94], [2.68, 12.01, 16.93], [1.36, 9.32, 16.95], [4.04, 8.01, 16.95], [3.37, 10.01, 19.06], [2.03, 7.33, 19.06], [4.7, 12.68, 19.06], [6.04, 8.67, 19.05], [0.69, 11.34, 19.06], [1.35, 9.34, 21.18], [4.04, 8.0, 21.17], [5.38, 10.69, 21.17], [2.69, 12.02, 21.17], [0.02, 6.66, 21.18], [3.36, 10.02, 23.25], [4.68, 12.67, 23.3], [6.01, 8.7, 23.3], [2.03, 7.37, 23.3], [0.71, 11.34, 23.31], [6.01, 4.72, 2.02], [1.98, 6.03, 2.03], [4.7, 0.68, 2.02], [0.67, 2.0, 2.03], [3.34, 3.36, 2.13], [1.31, 4.05, 4.13], [5.36, 2.67, 4.13], [4.02, 5.38, 4.13], [2.64, 1.34, 4.13], [-0.01, 0.02, 4.19], [4.66, 0.69, 6.27], [1.98, 6.05, 6.27], [3.32, 3.36, 6.26], [6.02, 4.7, 6.27], [0.65, 2.03, 6.27], [-0.02, 0.03, 8.37], [5.36, 2.69, 8.34], [1.28, 4.07, 8.4], [2.64, 1.34, 8.42], [4.0, 5.41, 8.32], [3.36, 3.41, 10.34], [0.69, 2.03, 10.52], [4.68, 0.84, 10.59], [2.0, 6.0, 10.5], [5.91, 4.75, 10.47], [0.99, 4.36, 12.65], [5.18, 3.27, 13.84], [2.39, 1.01, 12.66], [4.06, 1.18, 14.88], [2.77, 5.35, 14.8], [1.32, 2.6, 14.8], [-0.0, -0.12, 14.96], [3.42, 3.32, 16.9], [2.04, 0.65, 16.92], [6.02, 2.03, 16.97], [0.74, 4.61, 16.91], [4.72, 5.91, 16.94], [1.36, 2.64, 19.04], [5.38, 3.98, 19.11], [0.02, -0.04, 19.06], [2.7, 5.32, 19.03], [4.03, 1.3, 19.04], [4.68, 5.98, 21.18], [0.72, 4.64, 21.18], [6.01, 2.0, 21.18], [2.05, 0.67, 21.18], [3.36, 3.32, 21.2], [0.02, -0.02, 23.16], [1.33, 2.61, 23.27], [2.63, 5.36, 23.28], [4.08, 1.29, 23.28], [5.38, 4.06, 23.28], [6.01, 11.41, 2.03], [1.98, 12.72, 2.03], [4.7, 7.38, 2.02], [0.67, 8.68, 2.02], [3.34, 10.05, 2.13], [1.32, 10.74, 4.12], [5.35, 9.37, 4.13], [4.02, 12.07, 4.13], [2.64, 8.04, 4.12], [-0.01, 6.71, 4.19], [4.66, 7.39, 6.28], [2.0, 12.74, 6.28], [3.32, 10.06, 6.29], [6.0, 11.4, 6.28], [0.65, 8.72, 6.28], [-0.04, 6.73, 8.39], [5.35, 9.37, 8.42], [1.3, 10.75, 8.41], [2.62, 8.04, 8.41], [4.02, 12.1, 8.42], [3.32, 10.03, 10.39], [0.62, 8.76, 10.58], [4.64, 7.37, 10.53], [2.02, 12.7, 10.52], [5.95, 11.42, 10.51], [4.4, 12.51, 12.69], [0.97, 11.0, 12.63], [5.72, 9.08, 12.68], [2.39, 7.64, 12.69], [5.38, 10.74, 14.81], [4.07, 8.06, 14.86], [2.68, 12.0, 14.79], [1.33, 9.32, 14.82], [0.06, 6.64, 14.97], [3.35, 10.03, 16.95], [2.07, 7.35, 16.92], [6.02, 8.68, 16.92], [0.67, 11.3, 16.88], [4.7, 12.65, 16.93], [1.35, 9.35, 19.06], [5.38, 10.68, 19.06], [0.03, 6.65, 19.06], [2.69, 12.01, 19.05], [4.03, 8.0, 19.05], [4.68, 12.67, 21.18], [0.71, 11.33, 21.2], [6.02, 8.69, 21.18], [2.04, 7.36, 21.19], [3.36, 10.01, 21.18], [0.02, 6.67, 23.16], [1.33, 9.3, 23.28], [2.64, 12.05, 23.27], [4.08, 7.99, 23.28], [5.38, 10.74, 23.27], [4.88, 6.03, 12.92]]}, "run_times": ["search for forms and paths on the learned potential PET-MAD (231 atoms): 7,302 s on 16 vCPUs (Intel Xeon).", "r²SCAN relaxations of forms, paths and saddles in the DFT code, 19 runs (231 atoms): 19 to 176 s each on one H100.", "force constants on the learned potential PET-MAD, from which DFT's optimiser starts, 16 runs (231 atoms): 67 to 437 s each on 8 vCPUs (AMD EPYC, Intel Xeon).", "search for forms and paths on the learned potential PET-MAD, 16 runs (127 to 231 atoms): 2 to 4,774 s each on 8 vCPUs (AMD EPYC, Intel Xeon).", "r²SCAN single point, with a search for lower electronic states, in the DFT code, 11 runs (127 to 432 atoms): 41 to 154 s each on one H100.", "PBEsol stresses of the perfect crystal, for its lattice, in the DFT code (2 atoms): 5 s on 16 vCPUs (AMD EPYC).", "PBEsol single point, with a search for lower electronic states, in the DFT code, 4 runs (231 to 232 atoms): 38 to 45 s each on one H100.", "RPBE stresses of the perfect crystal, for its lattice, in the DFT code (2 atoms): 5 s on 16 vCPUs (AMD EPYC).", "RPBE single point, with a search for lower electronic states, in the DFT code, 5 runs (127 to 232 atoms): 26 to 40 s each on one H100.", "r²SCAN relaxations of forms, paths and saddles in the DFT code, 4 runs (127 atoms): 326 to 825 s each on 8 vCPUs (AMD EPYC).", "r²SCAN single point, with a search for lower electronic states, in the DFT code, 5 runs (127 atoms): 30 to 36 s each on one H200.", "PBEsol single point, with a search for lower electronic states, in the DFT code, 3 runs (127 atoms): 23 to 25 s each on one H200.", "RPBE single point, with a search for lower electronic states, in the DFT code, 2 runs (127 atoms): 23 to 25 s each on one H200.", "r²SCAN single point, with a search for lower electronic states, in the DFT code (128 atoms): 316 s on 16 vCPUs (AMD EPYC).", "PBEsol single point, with a search for lower electronic states, in the DFT code (128 atoms): 151 s on 16 vCPUs (AMD EPYC).", "RPBE single point, with a search for lower electronic states, in the DFT code (128 atoms): 141 s on 16 vCPUs (AMD EPYC).", "r²SCAN relaxation (127 atoms): 120 s on 8 vCPUs (AMD EPYC).", "r²SCAN relaxation (431 atoms): 25 s on one H100."]}